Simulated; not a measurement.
{"formula": "La13Gd3O24", "space_group": "C2", "property": "band gap and magnetic moments under pressure", "method": {"name": "r²SCAN, from cells of slightly less and more volume with the shape and atoms relaxed, at 0 K", "program": "dft", "known_error": "In our tests of r²SCAN on nine mostly stiff crystals without moments, the gap's dE/d ln V was on average 1.0 eV from the measured one and its dE/dP 7 meV per GPa, though a soft crystal's error per GPa can be many times that, and those tests say nothing of a magnet's slopes."}, "notes": ["The remaining notes are on the crystal's structure and ground state.", "The gap in r²SCAN is typically 20 to 30% too narrow, by our tests.", "r²SCAN can choose the wrong magnetic order, or give one to a crystal that really has none."], "caution": "Some of these results are doubtful; see the notes after them.", "values": {"gap_slope_with_pressure_meV_per_GPa": 9.8, "gap_slope_with_log_volume_eV": -1.21, "least_direct_gap_slope_with_log_volume_eV": -0.86, "log_moment_slope_with_log_volume": 0.02, "hydrostatic_bulk_modulus_GPa": 122}, "structure": {"cell": {"a": 15.914, "b": 11.255, "c": 11.277, "beta": 134.92}, "sites": [["La", "2a", 0, 0, 0], ["La", "2a", 0, 0.4972, 0], ["La", "2b", 0, 0.0515, 0.5], ["La", "4c", 0.0045, 0.7734, 0.7559], ["La", "4c", 0.0058, 0.2796, 0.7512], ["La", "4c", 0.2204, 0.5272, 0.4723], ["La", "4c", 0.2484, 0.2778, 0.7216], ["La", "4c", 0.2492, 0.7745, 0.779], ["Gd", "2b", 0, 0.5575, 0.5], ["Gd", "4c", 0.2199, 0.0256, 0.9707], ["O", "4c", 0.0974, 0.4093, 0.4926], ["O", "4c", 0.1025, 0.6477, 0.2123], ["O", "4c", 0.1031, 0.1473, 0.9883], ["O", "4c", 0.1031, 0.9046, 0.7172], ["O", "4c", 0.1271, 0.1387, 0.4789], ["O", "4c", 0.1279, 0.9152, 0.276], ["O", "4c", 0.1305, 0.6265, 0.7777], ["O", "4c", 0.1327, 0.6741, 0.5146], ["O", "4c", 0.1338, 0.4204, 0.983], ["O", "4c", 0.1382, 0.3761, 0.2618], ["O", "4c", 0.1443, 0.8831, 0.02], ["O", "4c", 0.1459, 0.1674, 0.7699]], "relaxed_in": "r²SCAN", "starting_structure": "a guess, made by putting other elements into another crystal's structure, and relaxing or resizing it with learned potentials"}, "ground_state": {"method": "r²SCAN", "program": "dft", "energy_above_hull_meV_per_atom": 10, "band_gap_eV": 3.94, "magnetic_order": "ferrimagnetic", "kind_of_order_is_decided_in_this_method": false}, "notes_on_the_results": {"notes": ["With 2% less and more volume (steps of 0.02 in ln V), and the shape and atoms relaxed, in the same magnetic order, the pressure changes by +2.56 and −2.34 GPa, which is a bulk modulus of 122 GPa. Each 1% of volume changes a by 0.34%, b by 0.32% and c by 0.33%, and the angles too.", "The r²SCAN gap changes by +22 meV when squeezed and by −26 meV when stretched, so dE/d ln V is −1.21 eV and dE/dP is 9.8 meV per GPa.", "The least direct gap changes by +15 meV when squeezed and by −20 meV when stretched, so its dE/d ln V is −0.86 eV and its dE/dP is 7.0 meV per GPa.", "The integral of the spin density's size, which is 0.53 μB per atom, changes by −0.04% when squeezed and by +0.04% when stretched, so d ln m/d ln V is 0.02. The net moment doesn't change.", "A slope of under 1 eV in the volume is within the method's error, so even its sign is unsure.", "The remaining notes are on the crystal's structure and ground state.", "The magnetic order is undecided, since the lowest states are too close to rank with confidence."]}, "run_times": {"this_property": ["r²SCAN relaxation in a fixed cell, 7 runs (40 atoms, 4×4×4 k-mesh, spin-polarised): from 3.5 min (3 steps) to 7.7 min (4 steps) on 16 vCPUs (AMD EPYC), summing to 34 min.", "r²SCAN single point with band energies, 3 runs (40 atoms, 4×4×4 k-mesh, bands at 50 k-points, spin-polarised): 3.1 to 4.1 min each on 16 vCPUs (AMD EPYC), summing to 10 min.", "Together these used 12 vCPU-hours."]}}